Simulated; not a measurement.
{"property": "how strain changes a hop's barrier", "host": "monoclinic ZrO2", "formula": "ZrO2", "defect": "Ge on a site of Zr paired with a vacancy of Zr", "symbol": "Ge_Zr–v_Zr", "method": "Plane-wave PAW DFT in our DFT code, in a supercell of 144 sites with one k-point away from Γ, Gaussian smearing of 0.01 eV and no symmetry, at 0 K and without vibrations, dispersion or spin–orbit coupling. The starts are the lowest form and the highest saddle of the lowest path for long-range travel that a search with elastic bands had found in r²SCAN, without strain and with an older build. That path keeps the vacancy within 5.2 Å of the guest. r²SCAN relaxed the atoms to 0.005 eV/Å without strain, and to 0.01 at each strain of the series. The saddle, to twice those forces, came from a minimum-mode search that tested its curvature and order once but not its ends, and was mostly followed by relaxations across that mode and our own Newton steps along it. HSE06 and PBEsol each moved the atoms again, without strain. Each method has its own lattice and elastic constants, and its cutoff's middle is 570 eV in r²SCAN, 510 eV in HSE06 and 510 eV in PBEsol. Each relaxed cell was searched for lower electronic states. A strained one starts from the unstrained structure and magnetic order, so another form may come lower under strain. Dipoles come from the stress less the perfect supercell's, averaged over the defect's own symmetry. Charged formation energies have Kumagai and Oba's correction, with r²SCAN's static permittivity and its slope in the strain. Their dipoles take the band edge's own slope, in place of the program's estimated offset. A barrier is a plain difference of energies.", "known_error": "This kind missed its check against measurements. The main methods missed five measured migration volumes, all small, by 93% of their mean size on average. Only one was in a host with a gap, germanium, where r²SCAN has the right sign but over twice the size. No saddle's anisotropy was checked. A migration volume can depend on the supercell's size, mostly in oxides and Ge. In r²SCAN a larger supercell changed 13 of 77 migration volumes by over 10% and 0.5 Å³, with a median of 19% among those. Ten of them were among the 32 in oxides, and two among the five in Ge.", "definitions": "Strain and stress are positive in tension. The conventional cell's a lies along x and its b in the plane of x and y, and tensors are listed as xx, yy, zz, yz, xz and xy. The elastic dipole is minus the formation energy's slope in the strain, with the atoms' chemical potentials fixed. The relaxation volume is that energy's slope in the pressure, where 1 Å³ is 6.24 meV/GPa. It's the crystal's change of volume at a fixed number of sites. An atom's listed neighbours are only its nearest, and may leave out bonds that are over about a tenth longer. So these volumes and the series leave out the new site that a vacancy's atom may take elsewhere, which its formation volume and enthalpy would include. A charged defect's values depend on where its electrons go, and have the Fermi level tied to the valence band's top unless they name the conduction band. Where a strain splits either edge, dipoles and slopes take its mean. The barrier is the saddle's energy over the lowest form's, which needn't lie beside it, and leaves out the defect's formation. The migration dipole is the saddle's less the mean over the lowest form's orientations, and a positive migration volume means that pressure raises the barrier. Under biaxial strain the crystal is a film on the named plane with a free face, and under uniaxial stress a bar along the named direction with free sides, both by linear elasticity.", "notes": ["Another saddle on the path lay within 0.15 eV of this one, and could become the highest under strain.", "This charge needn't be the stable one at a given Fermi level.", "The series changes the barrier by more than the margin at which the search met another form and another path's top. No such rival was strained, so at the larger strains this needn't be the barrier to travel.", "Without strain, one such path runs only along one line, or any equivalent one, and the search found none as low that spreads further.", "In r²SCAN the correction for the charge's images gives +3 Å³ of the relaxation volume of the saddle, which is less sure for that."], "host_crystal": {"space_group": "P2_1/c", "a_b_c_Å": {"r²SCAN": [5.153, 5.225, 5.33], "HSE06": [5.15, 5.197, 5.323], "PBEsol": [5.128, 5.211, 5.296]}, "β_in_r²SCAN_degrees": 99.4, "volume_per_atom_Å3": {"r²SCAN": 11.8, "HSE06": 11.71, "PBEsol": 11.63}, "bulk_modulus_GPa": {"r²SCAN": 176, "HSE06": 203, "PBEsol": 170}, "elastic_constants_in_r²SCAN_GPa": {"C11": 320, "C12": 175, "C13": 88, "C15": 48, "C22": 399, "C23": 166, "C25": -6, "C33": 248, "C35": 9, "C44": 86, "C46": -10, "C55": 89, "C66": 130}, "band_gap_eV": {"r²SCAN": 4.15, "HSE06": 5.3, "PBEsol": 3.59}, "gap_under_pressure_meV_per_GPa": {"r²SCAN": 0.8, "HSE06": -3.6, "PBEsol": 6.0}}, "lowest_form": {"charge": -4, "net_spin_μB": 0, "structure_in_r²SCAN": {"point_group_within_0.1_Å": "1", "in_words": "One Ge lies between the sites, with 4 O at 1.69 to 1.85 Å. A site of Zr, which in the perfect crystal has 7 neighbours at a mean 2.16 Å, is empty, with 3 O at 2.11 to 2.17 Å and 4 O at 2.35 to 2.49 Å from its middle. A site of Zr, which in the perfect crystal has 7 neighbours at a mean 2.16 Å, is empty, with 2 O at 2.08 to 2.12 Å and 5 O at 2.31 to 2.46 Å from its middle.", "nearest_atoms_Å": ["Ge 0.28 0.41 -0.24", "O -0.69 0.67 1.12", "O 0.41 -1.13 -0.91", "O -0.12 1.57 -1.54", "O 1.98 1.12 -0.03", "O -0.06 -2.09 1.93", "O 1.84 1.16 2.80", "O -2.11 -1.59 -2.54", "O -2.60 1.17 -2.74", "O -2.60 -1.67 0.29", "O -3.16 1.27 0.17", "O 2.88 -1.68 0.06", "O 2.40 -1.59 3.00"]}, "Bader_charges_and_volumes_in_r²SCAN": "Ge +2.50 e and 8.0 Å³; the perfect host's O -1.34 e and 12.7 Å³; the perfect host's Zr +2.69 e and 10.0 Å³", "elastic_dipole_eV": {"r²SCAN": [21.5, 9.5, 5.8, 1.9, -3.7, -0.3], "HSE06": [21.9, 12.1, 2.2, 1.9, -3.7, -0.2], "PBEsol": [22.8, 8.8, 9.4, 1.8, -4.1, -0.5]}, "relaxation_volume_Å3": {"r²SCAN": 12.4, "HSE06": 9.5, "PBEsol": 15.6}, "relaxation_volume_with_the_Fermi_level_at_the_conduction_band_Å3": {"r²SCAN": 12.0, "HSE06": 11.8, "PBEsol": 11.8}}, "saddle": {"charge": -4, "net_spin_μB": 0, "structure_in_r²SCAN": {"point_group_within_0.1_Å": "1", "in_words": "One Ge has 5 O at 1.77 to 2.00 Å, and lies 0.23 Å from a site of Zr, which in the perfect crystal has 7 neighbours at a mean 2.16 Å. One O has 2 Zr at 1.91 to 2.00 Å, and lies 0.71 Å from a site of O, which in the perfect crystal has 3 neighbours at a mean 2.09 Å. One Zr lies between the sites, with 3 O at 1.87 to 2.01 Å, 1 O at 2.33 Å and 1 O at 2.63 Å. A site of Zr, which in the perfect crystal has 7 neighbours at a mean 2.16 Å, is empty, with 3 O at 2.13 to 2.21 Å and 4 O at 2.37 to 2.49 Å from its middle. A site of Zr, which in the perfect crystal has 7 neighbours at a mean 2.16 Å, is empty, with 2 O at 2.04 to 2.06 Å, 2 O at 2.24 to 2.30 Å, 1 O at 2.48 Å and 2 O at 2.70 to 2.77 Å from its middle. The host's other largest moves are O by 0.48 Å, O by 0.41 Å, O by 0.38 Å and O by 0.37 Å.", "nearest_atoms_Å": ["O -0.15 1.17 0.94", "Zr 0.30 0.75 -0.86", "Ge -1.04 -2.55 1.07", "O 0.38 -1.52 1.28", "O -0.19 -3.98 0.24", "O 0.90 -0.92 -1.48", "O -1.90 -1.44 -0.21", "O -2.62 -3.49 1.75", "O -0.45 -3.21 2.87", "Zr -1.32 2.78 1.08", "O 0.35 2.14 -2.31", "O -2.17 1.61 -0.63", "O 2.48 1.60 -0.77", "O -1.50 -1.05 -3.18", "O 2.40 1.70 2.13", "O 2.94 -1.05 2.27", "O -2.04 1.71 -3.47", "O 3.46 -1.18 -0.65", "O -0.65 2.29 3.17", "O -2.51 -3.79 -0.95"]}, "Bader_charges_and_volumes_in_r²SCAN": "Ge +2.47 e and 6.9 Å³; O -1.24 e and 13.8 Å³; Zr +2.58 e and 12.2 Å³", "elastic_dipole_eV": {"r²SCAN": [7.4, 4.3, 9.7, 8.4, -3.8, 1.1], "HSE06": [8.1, 7.5, 8.2, 7.8, -3.9, 1.6], "PBEsol": [8.1, 3.2, 10.8, 7.9, -3.6, 0.8]}, "relaxation_volume_Å3": {"r²SCAN": 8.9, "HSE06": 7.0, "PBEsol": 10.0}, "relaxation_volume_with_the_Fermi_level_at_the_conduction_band_Å3": {"r²SCAN": 8.4, "HSE06": 9.3, "PBEsol": 6.2}}, "hop": {"largest_moves_between_its_ends": "Zr by (-2.1, 0.4, -2.0) Å", "barrier_eV": {"r²SCAN": 2.6, "HSE06": 2.71, "PBEsol": 2.39}, "migration_dipole_eV": {"r²SCAN": [-14.1, -5.2, 3.9, 8.4, -0.1, 1.1], "HSE06": [-13.8, -4.6, 6.0, 7.8, -0.2, 1.6], "PBEsol": [-14.7, -5.6, 1.4, 7.9, 0.5, 0.8]}, "migration_volume_Å3": {"r²SCAN": -3.6, "HSE06": -2.6, "PBEsol": -5.6}, "slopes_of_the_barrier": {"meV_per_%_of_biaxial_strain": {"(0 0 1)": {"r²SCAN": 232, "HSE06": 240, "PBEsol": 219}}, "meV_per_%_of_strain_under_uniaxial_stress": {"[1 0 0]": {"r²SCAN": 120, "HSE06": 126, "PBEsol": 128}}}, "classical_rates_with_an_assumed_prefactor_of_1e13_per_s": {"at_400_°C": {"log10_of_hops_per_s": {"r²SCAN": -6.5, "HSE06": -7.3, "PBEsol": -4.9}, "factor_at_1_GPa_of_pressure": {"r²SCAN": 1.5, "HSE06": 1.3, "PBEsol": 1.8}, "range_of_the_methods_in_decades": 2.4}}}, "agreement_of_the_methods": "Each of the defect's volumes and slopes has 3 methods. Of the 7 that aren't close to zero, they agree on every sign, and their range is a median 30% of the largest size. With r²SCAN in VASP at 600 eV, on the same lattice, elastic constants and k-points, the migration volume is -3.6 Å³ against -3.6, which differs by 0% of the host's volume per atom. Its dipole's components change by up to 0.2 eV and its principal values by 0.2, of at most 14.3.", "series_in_r²SCAN": {"hydrostatic_pressure": {"volume_change_%": [-1.5, 0.0, 1.5], "pressure_GPa": [2.44, 0.0, -2.84], "lowest_form": {"mean_distance_from_Ge_to_its_4_nearest_O_Å": [1.755, 1.754, 1.755], "mean_distance_from_an_empty_site_of_Zr_to_its_neighbours_Å": [2.29, 2.306, 2.326]}, "saddle": {"mean_distance_from_Ge_to_its_4_nearest_O_Å": [1.886, 1.87, 1.861], "mean_distance_from_an_empty_site_of_Zr_to_its_neighbours_less_any_that_has_left_its_site_Å": [2.328, 2.342, 2.362]}, "barrier_eV": [2.507, 2.602, 2.64]}, "biaxial_strain_on_(0 0 1)": {"strain_%": [-2.0, -1.0, 0.0, 1.0, 2.0], "stress_GPa": [-7.99, -4.03, 0.0, 3.92, 7.67], "volume_change_per_unit_strain": 0.99, "lowest_form": {"mean_distance_from_Ge_to_its_4_nearest_O_Å": [1.751, 1.752, 1.754, 1.757, 1.76], "mean_distance_from_an_empty_site_of_Zr_to_its_neighbours_Å": [2.274, 2.289, 2.306, 2.324, 2.342]}, "saddle": {"mean_distance_from_Ge_to_its_4_nearest_O_Å": [1.858, 1.863, 1.87, 1.878, 1.885], "mean_distance_from_an_empty_site_of_Zr_to_its_neighbours_less_any_that_has_left_its_site_Å": [2.322, 2.33, 2.342, 2.358, 2.378]}, "barrier_eV": [2.101, 2.355, 2.602, 2.812, 2.973]}, "uniaxial_stress_along_[1 0 0]": {"strain_%": [-1.0, 0.0, 1.0], "stress_GPa": [-2.08, 0.0, 2.22], "volume_change_per_unit_strain": 0.52, "lowest_form": {"mean_distance_from_Ge_to_its_4_nearest_O_Å": [1.755, 1.754, 1.754], "mean_distance_from_an_empty_site_of_Zr_to_its_neighbours_Å": [2.302, 2.306, 2.311]}, "saddle": {"mean_distance_from_Ge_to_its_4_nearest_O_Å": [1.872, 1.87, 1.869], "mean_distance_from_an_empty_site_of_Zr_to_its_neighbours_less_any_that_has_left_its_site_Å": [2.338, 2.342, 2.347]}, "barrier_eV": [2.481, 2.602, 2.72]}}, "run_times": ["r²SCAN relaxation and search for lower states of the perfect supercell, in our DFT code (144 atoms): 147 s on 8 vCPUs (AMD EPYC).", "r²SCAN relaxation and search for lower states, in our DFT code (143 atoms): 362 s on 8 vCPUs (AMD EPYC).", "r²SCAN relaxations and searches for lower states under strain of the perfect supercell, in our DFT code, 3 runs (144 atoms): 333 to 593 s each on 8 vCPUs (AMD EPYC).", "r²SCAN relaxations and searches for lower states under strain, in our DFT code (143 atoms): 1,868 s on 8 vCPUs (AMD EPYC).", "r²SCAN saddle search and search for lower states, in our DFT code (143 atoms): 888 s on 8 vCPUs (AMD EPYC).", "r²SCAN saddle searches and searches for lower states under strain, in our DFT code (143 atoms): 3,378 s on 8 vCPUs (AMD EPYC).", "HSE06 relaxation and search for lower states of the perfect supercell, in our DFT code (144 atoms): 37 s on one H200.", "HSE06 relaxation and search for lower states, in our DFT code (143 atoms): 40 s on one H200.", "HSE06 saddle search and search for lower states, in our DFT code (143 atoms): 54 s on one H200.", "PBEsol relaxation and search for lower states of the perfect supercell, in our DFT code (144 atoms): 89 s on 8 vCPUs (AMD EPYC).", "PBEsol relaxation and search for lower states, in our DFT code (143 atoms): 134 s on 8 vCPUs (AMD EPYC).", "PBEsol saddle search and search for lower states, in our DFT code (143 atoms): 180 s on 8 vCPUs (AMD EPYC)."]}